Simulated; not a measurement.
{"formula": "SrPdAs", "space_group": "P6_3/mmc", "property": "optical response and colour of a metal", "method": {"name": "r²SCAN", "program": "dft", "known_error": "In our tests on 21 metals, its reflectance near 633 nm missed the measured one by 4 percentage points in the median, but by 19 to 28 in copper, TiN and AuAl₂, and in an earlier test by 38 in VN."}, "notes": ["The spectrum is that of independent particles, without local fields or spin–orbit coupling. The free electrons' damping isn't calculated, but taken as 0.1 eV. The transitions between bands are smeared by 0.1 eV, and their lifetimes, which would smooth peaks and dips, are left out.", "A reflectance is a flat surface's at normal incidence, and the colour is that of its mirror reflection in daylight. They and ε are means over polarisations. The film is free-standing and has that mean ε, and the sunlight is AM1.5G. The sphere is far smaller than the wavelength, and a value for a range is a mean over photon energy. The dip is the lowest clear local minimum from 390 to 750 nm, and its place is only rough.", "The lowest plasmon is taken as the first energy at which ε₁ rises through zero with an ε₂ under 2, or under 5 if that zero is sharp. The strongest peak of energy loss can lie far higher."], "structure": {"cell": {"a": 4.288, "c": 8.937}, "sites": [["Sr", "2a", 0, 0, 0], ["Pd", "2c", "1/3", "2/3", 0.25], ["As", "2d", "1/3", "2/3", 0.75]], "relaxed_in": "r²SCAN", "starting_structure": "a calculated one from the Materials Project"}, "values": {"unscreened_plasma_energy_of_free_electrons_eV": 4.65, "least_unscreened_plasma_energy_over_polarisations_eV": 1.09, "polarisation_of_plasmon_and_onset": "across c", "lowest_plasmon_eV": 1.72, "interband_onset_eV": null, "width_of_clear_window_above_plasmon_eV": 0.0, "reflectance_percent": {"450 nm": 39, "550 nm": 46, "633 nm": 45, "650 nm": 42}, "permittivity_at_633_nm": {"ε1": 3.2, "ε2": 11}, "dip_in_reflectance": {"wavelength_nm": 720, "reflectance_percent": 31}, "interband_ε2": {"0.5 eV": 1.0, "0.75 eV": 5.7, "1 eV": 23, "1.25 eV": 4.5, "1.5 eV": 2.0, "2 eV": 11, "3 eV": 5.7, "5 eV": 4.6}, "colour_CIELAB": {"L*": 73, "a*": 1, "b*": 6, "C*": 6}, "sunlight_absorbed_by_an_opaque_piece_percent": 49, "daylight_through_a_10_nm_film_percent": 46, "width_of_hyperbolic_range_eV": 0.61, "absorption_of_a_small_sphere_in_water_um2_per_um3": {"400 to 700 nm": 28, "700 to 1350 nm": 8.4}, "mean_interband_ε2_from_800_to_2500_nm": 8.3}, "ground_state": {"method": "r²SCAN", "program": "dft", "energy_above_hull_meV_per_atom": 0, "magnetic_order": "none"}, "notes_on_the_results": {"notes": ["The free electrons' plasma energy is 4.65 eV (5.6 across c and 1.1 along c). The plasmon is given for light polarised across c, where the crystal conducts best. With the transitions between bands, the lowest plasmon lies at 1.72 eV, where that polarisation's ε₁ rises through zero and ε₂, with the free electrons' part, is 4.4. With such a loss a zero counts only if its width is under a fifth of its energy, and this one's is 0.23 eV, which depends on the assumed damping. By axis, the lowest plasmons are: 1.72 eV across c and none under 8 eV (a zero at 0.34 eV is too damped) along c.", "Up to 8 eV, the mean ε₂ of the transitions between bands has local peaks of 24 at 1.0 eV, 11 at 2.0 eV, 7.4 at 4.5 eV and 5.3 at 7.7 eV. For light polarised across c, the ε₂ of the transitions between bands is already over 1 at 0.3 eV, the lowest energy that is looked at, so no onset is given. It is over 1 at the plasmon, so no clear window, in which it would stay under 1, opens there.", "At 633 nm, by axis, ε is −1.4 + 12i across c and 12 + 9.4i along c. Depending on the polarisation, it reflects 48% across c and 38% along c, a contrast of 10 points.", "Between 0.5 and 5 eV, a small sphere of it in water absorbs with its most prominent peak at 3.12 eV, where its cross-section for each volume is 62 μm² per μm³ and ε is −1.9 + 3.3i for the polarisation that absorbs most. The sphere's plasmon needs ε₁ near −3.5 and a small ε₂.", "From 1.05 eV to 1.66 eV the crystal is hyperbolic: ε₁ is negative for one polarisation and positive for another, and in both larger in size than ε₂. The loss matters least at 1.36 eV, where ε is −16 + 5.1i across c and 10 + 0.68i along c. Its lower end is set by the negative ε₁, where ε is −32 + 34i across c. Its upper end is set by the negative ε₁, where ε is −2.6 + 3.1i across c. The next widest such range is from 0.39 to 0.78 eV."]}, "run_times": {"this_property": ["r²SCAN single point with independent-particle optics (6 atoms, 500 k-points, 61 empty bands): 7.8 min on 4 vCPUs (AMD EPYC)."]}}